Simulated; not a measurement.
{"formula": "Cs2Ag2NpTe4", "space_group": "C2/m", "property": "magnetic ground state among collinear orders", "method": {"name": "r²SCAN+rVV10", "program": "dft", "known_error": "On compounds of Ce, Yb and the actinides in our tests, it told rightly whether a magnet has a net moment or is an antiferromagnet in 29 of 41, and gave moments to 30 of 43 that have no magnetic order."}, "notes": ["The moments are spins alone, and a site's is that within a sphere whose radius is about 0.4 of its atom's shortest bond.", "A label such as Te1 counts that element's sites, in the structure's order.", "The values with spin–orbit coupling rest on a further run, with no atom moved and the spins started along c. All the others leave it out. A small change in an actinide's spin doesn't show that the coupling matters little.", "A partly filled 5f shell has several states in r²SCAN, and a calculation can end in one that is up to 0.1 eV per atom above the lowest, with another gap and another ranking of the magnetic orders.", "The moments on neptunium are the spins alone, without the orbital moment, which opposes the spin and is usually as large or larger. The real moments on neptunium, and their order, may be quite different, or they may vanish.", "The fillings of the 5f orbitals in these states weren't compared, so some of the difference between them may not be a coupling of the spins."], "caution": "Some of these results are doubtful; see the notes after them.", "values": {"magnetic_order": "antiferromagnetic", "kind_of_order_is_decided_in_this_method": true, "net_moment_μB_per_formula_unit": 0.0, "site_moments_μB": {"Np": [3.36, -3.36], "Te1": [0.06, -0.06]}, "with_spin_orbit": {"sizes_of_spin_moments_μB": {"Np": 3.18}}, "without_it_on_the_same_k_points": {"sizes_of_spin_moments_μB": {"Np": 3.36}}, "list_of_orders": [{"order": "the ground state's order (spins opposed in all of the Np–Np pairs at 4.51 Å, half at 8.48 Å and none at 8.97 Å)", "energy_meV_per_magnetic_atom": -12.2}, {"order": "spins opposed in all of the Np–Np pairs at 4.51 Å, half at 8.48 Å and all at 8.97 Å", "energy_meV_per_magnetic_atom": -11.8}, {"order": "spins opposed in all of the Np–Np pairs at 4.51 Å, half at 8.48 Å and half at 8.97 Å", "energy_meV_per_magnetic_atom": -11.5}, {"order": "spins opposed in none of the Np–Np pairs at 4.51 Å, all at 8.48 Å and none at 8.97 Å", "energy_meV_per_magnetic_atom": -5.2}, {"order": "parallel spins", "energy_meV_per_magnetic_atom": 0}]}, "structure": {"cell": {"a": 16.447, "b": 4.526, "c": 8.935, "beta": 108.75}, "sites": [["Cs", "4i", 0.1341, 0, 0.5678], ["Ag", "4i", 0.3165, 0, 0.0158], ["Np", "2a", 0, 0, 0], ["Te", "4i", 0.1921, 0, 0.1813], ["Te", "4i", 0.4852, 0, 0.2277]], "relaxed_in": "r²SCAN+rVV10", "starting_structure": "a calculated one from the Alexandria database"}, "ground_state": {"method": "r²SCAN+rVV10", "program": "dft", "energy_above_hull_meV_per_atom": 0}, "notes_on_the_results": {"notes": ["By their coarse meshes of k-points, the list's energies can be several meV off.", "Spins are opposed in all of the Np–Np pairs at 4.53 Å. The spins form alternating (110) layers, 4.3 Å apart.", "This is the lowest state found from seven collinear starts. The list's distances and energies, per Np, are from rougher runs with fewer k-points, on the structure relaxed from parallel spins. With the two compared states relaxed and with the full k-points, this state lies 94 meV per Np below parallel spins. The list leaves out further states, from −4.4 up.", "The ground state's band edges weren't searched for again with spin–orbit coupling, so its gap with that may be too wide.", "In r²SCAN+rVV10, a gap as narrow as this crystal's is often half the real one, or less."]}}